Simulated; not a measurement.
{"step": "Ru(dmpd)2* → Ru(CH3C(CH)CHC(CH2)CH3)(dmpd)* + H*", "covered_by": "NH*, 6 in the cell, or 3.8 a nm²", "abbreviations": {"dmpd": "2,4-dimethylpentadienyl, C7H11"}, "face": "Ru(0001)", "about": "Part of a network of reactions for the thermal atomic layer deposition of Ru on itself. The slab was cut from the crystal at rev-vdW-DF2's lattice (a = 2.711, c = 4.276 Å), and is 6.4 Å thick, with its lowest 50% of atoms held. In rev-vdW-DF2's tests of this slab with Cl, CO and an adatom, a finer k-mesh than the energies' moved an energy of adsorption by up to 0.01 eV (0.5%), a wider cell (where the site was the same) by 0.01 eV (0.6%), and more held layers by 0.07 eV (3.3%), where the percentages are of those energies' mean size.", "method": "Plane-wave PAW DFT in our DFT code. rev-vdW-DF2 made the structures and vibrations, from starts that learned potentials proposed, and r²SCAN+rVV10, optB88-vdW and RPBE are single points on those structures. optB88-vdW is close kin to rev-vdW-DF2, so their agreement shows little. RPBE has no dispersion, so it binds large fragments too weakly, to the slab and to each other. A star marks what is adsorbed. Energies are electronic, with no zero-point energy unless they say so. PET-MAD ran with D3 dispersion. The slab is Ru100, with its lowest 50 atoms held, in a cell of 1.59 nm² by 27.5 Å, with a dipole correction. Its k-mesh is 2×2 shifted for structures and 3×3 shifted for energies, which are extrapolated from a Gaussian smearing of 0.2 eV. Each energy had a search for lower electronic states. rev-vdW-DF2's also tested for a magnet, and the other methods have spin only where it found one. In a bond or a structure the slab's atoms are marked (s) and the layer's (l), and z is from the slab's highest atom under the layer alone. Atoms count as bonded within 1.22 times the sum of their covalent radii plus 0.1 Å, and hollows of different stacking aren't told apart. Wavenumbers are with the slab held still, so by the reduced mass the stretch of a bond to one of its atoms is too low, by up to about half where that atom is much the lighter. The layer is held still too, so the stretch of a heavy atom's bond to one of its light atoms can be several times too low. The layer's copies are spectators, and whatever the equation names is added to them. Every structure has that same count, which stay whole on the slab but are arranged anew, and its energy is taken against the layer alone, as its own search arranged it, which needn't be the lowest way. What is added can squeeze the spectators into the rest of a small cell, which can cost more than on a wide face at this coverage. Only a metal atom that is added, bare or in a complex, may bond to spectators, and not if one of its ligands is their like. Any other bond to one counts as another species, and so as another step. Whether such a layer would form, or last at a process's temperature, isn't tested here. Each reactant and product is at its lowest found, in a cell of its own with the whole layer. But Ru(dmpd)2* was sought by landing the free molecule, so a lower form may lie behind a barrier. A path may pass through such a form, and the values still count from the given one.", "the_layer_alone_in_rev-vdW-DF2": {"copies_by_their_bonds": {"N to 3 Ru": 6}}, "search": "The learned potential PET-MAD began 18 scans and 40 guesses with the bonds half made, tried tops in 80 further arrangements of the spectators, and refined the lowest. A further search put DFT's top on the clean face among the spectators. Another search began from a low pose of Ru(dmpd)2* that DFT had relaxed. DFT tried only the lowest few paths, and a lower one may exist. Moves between sites, of the spectators too, are taken to be faster than the step.", "known_errors": ["Against 15 barriers of small molecules on Ru, Rh, Ir and NiAl, derived from measurements (three are those of functionals that match molecular beams, one of them RPBE), the mean absolute error was 0.41 eV (46% of the mean size) in rev-vdW-DF2, 0.50 (55%) in r²SCAN+rVV10, 0.35 (39%) in optB88-vdW and 0.16 (18%) in RPBE. On average rev-vdW-DF2 put the 7 from the gas 0.56 eV (77%) too low, the 5 splittings on the surface 0.29 eV (31%) too low and the 3 recombinations 0.28 eV (22%) too high. In rev-vdW-DF2, 29 differences between them of over 0.2 eV (0.87 on average) were 58% off, and 86% had the right sign. So rev-vdW-DF2 missed our pass mark (0.2 eV and 25%, with differences under 50% off and 85% right in sign). RPBE met it. Trends between faces are barely tested. No measured case had a halogen, a precursor or a large ligand, or was on Mo or a silicide.", "In all 26 whole reactions that were checked against tabulated enthalpies (of metal halides, carbonyls and RuO₄), all four methods put the way from the gaseous precursor to the film too far uphill, by a mean 1.6 to 1.9 eV a molecule (47% to 57% of the mean size). Their spread doesn't show this error, and how it's shared among the steps is unknown.", "That check is of clean faces. Among spectators only two values were checked, water's binding among O on Ru and CO's barrier to burning among O on Rh (with 0.44 of a layer, against the measured 0.5), and the mean absolute error was 0.18 eV (20% of the mean size) in rev-vdW-DF2, 0.33 (37%) in r²SCAN+rVV10, 0.18 (21%) in optB88-vdW and 0.27 (30%) in RPBE. These are too few for a pass.", "A lower arrangement may exist. A fragment that is no step's reactant has seldom had such a start.", "Of 161 random states and tops on covered faces, a search twice as long from another seed found one lower by over 0.1 eV for 29 (18%), by 1.12 eV at most, and only a higher one for 25. It found one for 1 of the 2 that had none.", "In 14 random cases with no spin in the narrower cells, VASP's r²SCAN+rVV10 gave the saddles' heights over their two ends within 0.008 eV of this program's on average (1.0% of their mean size), and 0.04 eV at worst."], "outcome": "The top is a saddle that was converged on DFT's forces, with a negative curvature along its mode. DFT relaxations from its two sides gave the structures before and after it. Those could stop at 0.05 eV/Å, so either may be a shelf and no true minimum.", "top_above_the_reactants_eV": {"covered": {"rev-vdW-DF2": 0.17, "r²SCAN+rVV10": 0.13, "optB88-vdW": 0.23, "RPBE": 0.38, "range": "0.25 eV, 110% of their mean size (0.10 eV without RPBE)"}, "clean": {"rev-vdW-DF2": 0.23, "r²SCAN+rVV10": 0.25, "optB88-vdW": 0.29, "RPBE": 0.35}}, "top_above_the_free_molecule_eV": {"covered": {"rev-vdW-DF2": -0.56, "r²SCAN+rVV10": -1.01, "optB88-vdW": -0.51, "RPBE": 2.09, "range": "3.10 eV, 297% of their mean size (0.50 eV without RPBE)", "signs": "differ, but only by RPBE's"}, "clean": {"rev-vdW-DF2": -1.23, "r²SCAN+rVV10": -1.71, "optB88-vdW": -1.13, "RPBE": 1.31}}, "rise_of_the_top_from_the_clean_face_eV": {"rev-vdW-DF2": 0.67, "r²SCAN+rVV10": 0.69, "optB88-vdW": 0.62, "RPBE": 0.78, "range": "0.16 eV, 23% of their mean size (0.07 eV without RPBE)", "signs": "agree"}, "rates": {"about": "By transition-state theory, at kT/h over the highest in free energy of the top and the two sides, with no tunnelling, diffusion or count of equivalent paths. Where two fragments meet, a constant is per site, and is to be multiplied by both coverages. The adsorbate's atoms vibrate harmonically on a rigid slab, with imaginary modes and those under 50 cm⁻¹ raised to that, which understates the entropy of what is loosely bound. They leave out the layer's own vibrations and the entropy of its arrangements. The products apart have no energy here, so no rise to them is counted.", "°C": [200, 300, 400], "forward": {"rev-vdW-DF2_zero_point_change_to_the_top_eV": -0.17, "rev-vdW-DF2_prefactor_over_the_top_at_300_°C_per_s": "2.4e+13", "log10_rate_constant_per_s": {"rev-vdW-DF2": [13.0, 13.1, 13.1], "r²SCAN+rVV10": [13.0, 13.1, 13.1], "optB88-vdW": [12.6, 12.8, 13.0], "RPBE": [11.0, 11.5, 11.9], "range": [2.0, 1.6, 1.2], "range_without_RPBE": [0.4, 0.3, 0.1]}}, "from_the_gas": {"about": "Of an ideal gas that is trapped at every collision, and then either leaves or takes this step, on 15 sites a nm². It assumes a free way to where the path begins, which may be a ready hole in the layer, so the real chance may be orders of magnitude lower.", "collisions_per_site_and_s_at_10_Pa": [4700.0, 4300.0, 4000.0], "log10_chance_per_collision_if_the_way_in_is_free": {"rev-vdW-DF2": [0.0, 0.0, 0.0], "r²SCAN+rVV10": [0.0, 0.0, 0.0], "optB88-vdW": [0.0, 0.0, 0.0], "RPBE": [-24.3, -20.7, -18.2], "range": [24.3, 20.7, 18.2], "range_without_RPBE": [0.0, 0.0, 0.0]}}}, "in_rev-vdW-DF2": {"apart": {"Ru(dmpd)2*": "C to 1 Ru; C to 3 Ru; H to 1 Ru"}, "along_the_path": {"before": {"eV_against_the_top_on_the_structures_mesh": -0.22, "parting_C31–H32_Å": 1.16, "bonded": "C to 1 Ru (×2); C to 3 Ru"}, "top": {"eV_against_the_top_on_the_structures_mesh": 0.0, "parting_C31–H32_Å": 1.55, "bonded": "C to 1 Ru (×2); C to 3 Ru; H to 1 Ru (×2)"}, "after": {"eV_against_the_top_on_the_structures_mesh": -0.91, "parting_C31–H32_Å": 3.12, "bonded": "C to 1 Ru; C to 3 Ru; H to 3 Ru; H to 1 Ru"}}, "at_the_top": {"bonds_to_the_slab_Å": {"C20–Ru(s)": [2.3], "C30–Ru(s)": [2.43], "C31–Ru(s)": [2.11, 2.12, 2.25], "H32–Ru(s)": [1.74], "H33–Ru(s)": [1.91]}, "own_bonds_Å": {"Ru1–C2": 2.16, "Ru1–C5": 2.17, "C2–C5": 1.43, "C5–C6": 1.51, "Ru1–C10": 2.21, "C5–C10": 1.44, "Ru1–C12": 2.18, "C10–C12": 1.43, "Ru1–C13": 2.12, "C12–C13": 1.44, "C12–C16": 1.5, "Ru1–C20": 2.33, "Ru1–C23": 2.23, "C20–C23": 1.43, "C23–C24": 1.5, "Ru1–C28": 2.2, "C23–C28": 1.41, "Ru1–C30": 2.5, "C28–C30": 1.45, "C30–C31": 1.47, "C31–H33": 1.17, "C30–C34": 1.52}, "bader_charge_e": -0.34, "bader_charges_e": {"Ru1": 0.68, "C2": -0.11, "C5": -0.07, "C6": 0.02, "C10": -0.11, "C12": -0.06, "C13": -0.1, "C16": 0.02, "C20": -0.27, "C23": -0.05, "C24": 0.03, "C28": -0.1, "C30": -0.11, "C31": -0.37, "C34": 0.01}, "work_function_eV": {"the_layer_alone": 4.18, "with_it": 3.49}, "wavenumbers_cm-1": "766i 36 43 48 57 75 91 105 117 133 159 166 176 185 187 203 219 227 236 259 275 304 325 365 386 391 406 410 417 434 440 460 469 502 520 534 544 589 618 654 768 810 821 835 844 851 865 870 888 914 942 958 968 972 976 989 992 996 1008 1009 1013 1038 1044 1106 1176 1189 1245 1265 1322 1326 1336 1341 1348 1354 1356 1362 1380 1387 1414 1418 1419 1421 1426 1430 1437 1438 1443 1465 1476 1479 2195 2620 2901 2903 2915 2919 2963 2971 2972 2980 2988 2993 3000 3004 3017 3020 3020 3024 3034 3070 3097", "to_the_nearest_spectators_Å": ["H11–H(l) 2.38", "H37–H(l) 2.57", "H26–H(l) 2.67"], "structure_Å": "Ru1 0.00 0.00 3.67; C2 1.20 -0.41 5.42; H3 0.62 -0.20 6.32; H4 2.22 -0.04 5.48; C5 1.03 -1.62 4.68; C6 2.22 -2.35 4.12; H7 3.08 -1.68 3.98; H8 2.54 -3.14 4.82; H9 2.01 -2.84 3.15; C10 -0.27 -2.10 4.30; H11 -0.28 -2.96 3.62; C12 -1.51 -1.39 4.41; C13 -1.56 -0.12 5.09; H14 -1.20 -0.02 6.12; H15 -2.46 0.47 4.89; C16 -2.70 -1.92 3.66; H17 -2.42 -2.52 2.78; H18 -3.31 -2.55 4.33; H19 -3.35 -1.10 3.30; C20 -1.33 1.20 2.17; H21 -0.97 0.20 1.79; H22 -2.39 1.22 2.44; C23 -0.48 2.05 2.95; C24 -1.11 3.20 3.69; H25 -2.10 2.93 4.09; H26 -1.24 4.04 2.99; H27 -0.48 3.54 4.53; C28 0.92 1.89 3.02; H29 1.43 2.58 3.71; C30 1.85 1.02 2.33; C31 1.65 -0.11 1.40; H32 0.41 -1.00 1.69; H33 2.49 -0.89 1.67; C34 3.26 1.15 2.89; H35 3.99 0.53 2.33; H36 3.30 0.85 3.95; H37 3.60 2.20 2.82; Ru(s) -1.03 1.45 -0.10; Ru(s) 1.76 1.42 -0.07; Ru(s) 0.35 -0.94 -0.05; Ru(s) 3.08 -0.92 -0.14; H(l) -0.89 -4.79 2.22; H(l) 4.53 4.52 2.21; H(l) -3.72 4.57 2.13"}}, "notes": ["In RPBE the reactant lies above the free molecule at this structure, so barriers and rates from that state mean little there."], "doubts": ["The barrier to getting through the layer from the gas has no estimate here, and may be what limits this step."], "run_times": ["a search for a fragment's layers with the learned potential PET-MAD (162 atoms): 2,599 s on 16 vCPUs (AMD EPYC).", "anneals by molecular dynamics, and relaxations with a learned potential, and not DFT (112 atoms): 93 s on one shared H100.", "relaxations with a learned potential, and not DFT (112 atoms): 1 s on one shared H100.", "rev-vdW-DF2 relaxation of a slab in our DFT code, 4 runs (112 atoms): 84 to 139 s each on 16 vCPUs (AMD EPYC).", "rev-vdW-DF2 single point on a slab in our DFT code, with a search for lower electronic states, 4 runs (112 to 149 atoms): 53 to 1,072 s each on 16 vCPUs (AMD EPYC).", "a search for a fragment's poses with the learned potential PET-MAD (137 atoms): 585 s on 16 vCPUs (AMD EPYC).", "a search for a step's saddles with the learned potential PET-MAD, 4 runs (137 to 149 atoms): 597 to 4,860 s each on 16 vCPUs (AMD EPYC, Intel Xeon).", "a search for a fragment's poses among spectators with the learned potential PET-MAD (149 atoms): 697 s on 16 vCPUs (AMD EPYC).", "rev-vdW-DF2 search for a saddle and its ends in our DFT code, with the learned potential PET-MAD choosing the steps, 4 runs (149 atoms): 1,848 to 3,172 s each on 16 vCPUs (AMD EPYC, Intel Xeon).", "r²SCAN+rVV10 single point on a slab in our DFT code, with a search for lower electronic states, 2 runs (112 to 149 atoms): 317 to 492 s each on 16 vCPUs (AMD EPYC).", "optB88-vdW single point on a slab in our DFT code, with a search for lower electronic states, 2 runs (112 to 149 atoms): 142 s each on 16 vCPUs (AMD EPYC).", "RPBE single point on a slab in our DFT code, with a search for lower electronic states, 2 runs (112 to 149 atoms): 80 to 105 s each on 16 vCPUs (AMD EPYC).", "rev-vdW-DF2 force constants of an adsorbate by finite differences in our DFT code, 7 runs (149 atoms): 1,299 to 2,292 s each on 16 vCPUs (AMD EPYC)."]}